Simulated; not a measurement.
{"formula": "SrCu(SeO3)2", "space_group": "C2/c", "property": "Raman spectrum", "method": {"name": "harmonic modes at Γ, from force constants by displacements in r²SCAN, and Raman tensors by perturbation theory in PBEsol, with Placzek's formula for a powder's areas at 532 nm and 300 K, off resonance", "program": "The DFT code, with our own scripts for the modes, their symmetries and their areas", "known_error": "In our tests on 11 magnets with a gap, ten of them with a U, half of 62 measured Raman lines were met within 1.2%, and nine in ten within 3.8%."}, "notes": ["Strongest means of largest area. Widths aren't calculated, and a narrow line may stand taller.", "At third order the DFT code takes a magnet only in a GGA without a U, whose gap is usually far too narrow, and the response may then be several times too large. So the lines' areas, the permittivity and any longitudinal frequency are unsettled, and nothing that rests on them counts as a value.", "Only a few kinds of bond are examined in naming a mode's motion, so it may also stretch others.", "The magnetic order has less symmetry than the atoms, and the modes are averaged over its domains, so any splitting that it causes is left out.", "Scattering by magnons is left out.", "The remaining notes are on the crystal's structure and ground state.", "r²SCAN can choose the wrong magnetic order, or give one to a crystal that really has none."], "caution": "Some of these results are doubtful; see the notes after them.", "values": {"lines_allowed_by_symmetry": 27, "strongest_line_cm-1": null, "strongest_line_percent_of_area": null, "strongest_line_efficiency_1e-9_per_cm_per_sr": null, "total_efficiency_1e-9_per_cm_per_sr": null, "lines": [{"frequency_cm-1": 41, "symmetry": "Bg", "area_percent_of_strongest": null, "kinetic_energy_and_motion": "Sr 38%, Se 34%, O 28%; shifts SeO₃ groups"}, {"frequency_cm-1": 64, "symmetry": "Ag", "area_percent_of_strongest": null, "kinetic_energy_and_motion": "Sr 54%, Se 30%, O 16%"}, {"frequency_cm-1": 85, "symmetry": "Ag", "area_percent_of_strongest": null, "kinetic_energy_and_motion": "Se 49%, O 46%; shifts SeO₃ groups"}, {"frequency_cm-1": 98, "symmetry": "Bg", "area_percent_of_strongest": null, "kinetic_energy_and_motion": "Se 42%, Sr 32%, O 26%"}, {"frequency_cm-1": 117, "symmetry": "Bg", "area_percent_of_strongest": null, "kinetic_energy_and_motion": "O 37%, Se 36%, Sr 27%"}, {"frequency_cm-1": 120, "symmetry": "Ag", "area_percent_of_strongest": null, "kinetic_energy_and_motion": "Se 62%, O 31%; shifts SeO₃ groups"}, {"frequency_cm-1": 123, "symmetry": "Bg", "area_percent_of_strongest": null, "kinetic_energy_and_motion": "Se 59%, O 28%; shifts SeO₃ groups"}, {"frequency_cm-1": 137, "symmetry": "Ag", "area_percent_of_strongest": null, "kinetic_energy_and_motion": "Se 39%, O 31%, Sr 30%; shifts SeO₃ groups"}, {"frequency_cm-1": 169, "symmetry": "Bg", "area_percent_of_strongest": null, "kinetic_energy_and_motion": "O 65%, Sr 23%; turns SeO₃ groups"}, {"frequency_cm-1": 170, "symmetry": "Ag", "area_percent_of_strongest": null, "kinetic_energy_and_motion": "O 81%, Se 16%; turns SeO₃ groups"}, {"frequency_cm-1": 188, "symmetry": "Bg", "area_percent_of_strongest": null, "kinetic_energy_and_motion": "Sr 59%, O 29%"}, {"frequency_cm-1": 220, "symmetry": "Ag", "area_percent_of_strongest": null, "kinetic_energy_and_motion": "O 90%; turns SeO₃ groups"}, {"frequency_cm-1": 244, "symmetry": "Bg", "area_percent_of_strongest": null, "kinetic_energy_and_motion": "O 88%; turns SeO₃ groups"}, {"frequency_cm-1": 275, "symmetry": "Bg", "area_percent_of_strongest": null, "kinetic_energy_and_motion": "O 75%, Se 22%; turns SeO₃ groups"}, {"frequency_cm-1": 284, "symmetry": "Ag", "area_percent_of_strongest": null, "kinetic_energy_and_motion": "O 80%, Se 18%; turns SeO₃ groups"}, {"frequency_cm-1": 376, "symmetry": "Bg", "area_percent_of_strongest": null, "kinetic_energy_and_motion": "O 90%; bends SeO₃ groups"}, {"frequency_cm-1": 377, "symmetry": "Ag", "area_percent_of_strongest": null, "kinetic_energy_and_motion": "O 89%; bends SeO₃ groups"}, {"frequency_cm-1": 430, "symmetry": "Ag", "area_percent_of_strongest": null, "kinetic_energy_and_motion": "O 90%; bends SeO₃ groups"}, {"frequency_cm-1": 433, "symmetry": "Bg", "area_percent_of_strongest": null, "kinetic_energy_and_motion": "O 90%; bends SeO₃ groups"}, {"frequency_cm-1": 527, "symmetry": "Bg", "area_percent_of_strongest": null, "kinetic_energy_and_motion": "O 88%; bends SeO₃ groups"}, {"frequency_cm-1": 527, "symmetry": "Ag", "area_percent_of_strongest": null, "kinetic_energy_and_motion": "O 88%; bends SeO₃ groups"}, {"frequency_cm-1": 647, "symmetry": "Ag", "area_percent_of_strongest": null, "kinetic_energy_and_motion": "O 83%, Se 17%; stretches Se–O antisymmetrically"}, {"frequency_cm-1": 647, "symmetry": "Bg", "area_percent_of_strongest": null, "kinetic_energy_and_motion": "O 83%, Se 17%; stretches Se–O antisymmetrically"}, {"frequency_cm-1": 750, "symmetry": "Bg", "area_percent_of_strongest": null, "kinetic_energy_and_motion": "O 88%; stretches Se–O"}, {"frequency_cm-1": 752, "symmetry": "Ag", "area_percent_of_strongest": null, "kinetic_energy_and_motion": "O 89%; stretches Se–O"}, {"frequency_cm-1": 856, "symmetry": "Ag", "area_percent_of_strongest": null, "kinetic_energy_and_motion": "O 85%, Se 15%; stretches Se–O"}, {"frequency_cm-1": 858, "symmetry": "Bg", "area_percent_of_strongest": null, "kinetic_energy_and_motion": "O 85%, Se 15%; stretches Se–O"}], "optical_modes_by_where_symmetry_allows_them": {"Raman": "13Ag + 14Bg", "infrared": "15Au + 15Bu"}, "mean_electronic_permittivity_in_PBEsol": null}, "structure": {"cell": {"a": 8.007, "b": 5.135, "c": 14.915, "beta": 90.34}, "sites": [["Sr", "4e", 0, 0.0541, 0.25], ["Cu", "4a", 0, 0, 0], ["Se", "8f", 0.146, 0.4968, 0.4071], ["O", "8f", 0.0251, 0.293, 0.0823], ["O", "8f", 0.0495, 0.2058, 0.8957], ["O", "8f", 0.1971, 0.4381, 0.3006]], "relaxed_in": "r²SCAN", "starting_structure": "a measured one from the Crystallography Open Database"}, "ground_state": {"method": "r²SCAN", "program": "dft", "energy_above_hull_meV_per_atom": 0, "magnetic_order": "antiferromagnetic"}, "notes_on_the_results": {"notes": ["Its lines under 50 cm⁻¹ aren't counted among the strongest, in the shares or in the efficiencies. They lie close to the laser's own line, and their areas go nearly as the inverse square of an unsure frequency. As calculated, and in percent of the strongest line above 50 cm⁻¹, the area is under 1 at 41 cm⁻¹.", "By the unsettled areas, the line of largest area above 50 cm⁻¹, at 170 cm⁻¹ and of symmetry Ag, has an efficiency of 1064 × 10⁻⁹ per cm and steradian, and 17% of the area of all the lines above 50 cm⁻¹. Together, they have 6118 × 10⁻⁹ per cm and steradian.", "The line at 377 cm⁻¹ is 87% as strong as the strongest, so a small error could make them change places.", "In the vibration at 170 cm⁻¹, with the largest move of an atom taken as 0.1 Å, the first-order changes of length include 0.00 to +0.03 Å for Cu–O (1.92 to 1.95 Å long, and changing most at 1.95) and −0.08 to +0.05 Å for Sr–O (2.58 to 2.79 Å long, and changing most at 2.63).", "For the three strongest lines above 50 cm⁻¹ by the unsettled areas, the sites with at least 15% of the kinetic energy are: O2 (38%), O1 (25%), O3 (17%) and Se (16%) in the Ag line at 170 cm⁻¹; O1 (53%) and O3 (24%) in the Ag line at 377 cm⁻¹; Sr (54%) and Se (30%) in the Ag line at 64 cm⁻¹. An element's sites are numbered in the structure's order.", "With a least direct gap of only 0.96 eV in PBEsol, the Raman strengths are rough, and in our test a gap of 1.2 eV gave ZnO the wrong strongest line. They grow fast as a gap narrows, so any error in the gap shows in them, and a laser of 2.33 eV that is near the real gap, or above it, gives other strengths, by resonance.", "A separate calculation of its harmonic spectrum, by frozen waves, found no imaginary mode at its own wavevectors.", "The remaining notes are on the crystal's structure and ground state.", "Without a U, the gap in r²SCAN of a compound with moments on an open d shell can be several times too narrow."]}, "run_times": {"this_property": ["r²SCAN finite-difference Γ-point phonons with their ground state (40 atoms, 24 k-points, spin-polarised): 2.7 h on 16 vCPUs (AMD EPYC).", "PBEsol single point, 2 runs (40 atoms, spin-polarised): 14 s (16 k-points) and 35 s (64 k-points) on 16 vCPUs.", "PBEsol DFPT Raman tensors and χ⁽²⁾ with their ground state (40 atoms, 30 k-points, 48-point k-mesh for the field's response in a reduced basis, spin-polarised): 88 min on 32 vCPUs (AMD EPYC).", "PBEsol single point with band energies, 2 runs (40 atoms, 64 k-points, spin-polarised): 83 s (bands at 67 k-points) and 1.9 min (bands at 127 k-points) on 16 vCPUs (AMD EPYC).", "Together these used 92 vCPU-hours."]}}